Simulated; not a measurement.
{"formula": "Pd5AgAu6", "space_group": "Cmmm", "property": "Bader charges", "method": {"name": "r²SCAN, with Bader's analysis of the density", "program": "our DFT code", "known_error": "In our tests on over 100 crystals, our DFT code's and VASP's mean charges of an element differed by 0.01 e in the median, and by about 0.3 e at most, in perchlorates, where our DFT code's match a calculation with all the electrons."}, "notes": ["A Bader charge is not an oxidation state: in a salt it's usually smaller, and in an alloy it also counts how the atoms share the space.", "Our own script averages the atoms' charges, and gives any maximum of the density on a bond between two like atoms of a non-metal or metalloid to those atoms.", "Electrons between the atoms, as in an electride, count as an atom's unless the density has a maximum there.", "The values leave out spin–orbit coupling."], "values": {"mean_charges_e": {"Pd": 0.06, "Ag": 0.27, "Au": -0.09}, "mean_basin_volumes_Å3": {"Pd": 15.3, "Ag": 14.8, "Au": 17.5}}, "structure": {"cell": {"a": 4.044, "b": 12.113, "c": 8.002}, "sites": [["Pd", "2a", 0, 0, 0], ["Pd", "4i", 0, 0.3335, 0], ["Pd", "4j", 0, 0.333, 0.5], ["Ag", "2d", 0, 0, 0.5], ["Au", "4l", 0, 0.5, 0.247], ["Au", "8n", 0, 0.1676, 0.2487]], "relaxed_in": "r²SCAN", "starting_structure": "a calculated one from the Alexandria database"}, "ground_state": {"method": "r²SCAN", "program": "our DFT code", "energy_above_hull_meV_per_atom": 8, "magnetic_order": "none"}, "run_times": {"this_property": ["Our DFT code, r²SCAN single point with Bader charges (12 atoms, 432 k-points): 51 s on 4 vCPUs (AMD EPYC)."]}}